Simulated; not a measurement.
{"material": "amorphous Ga₀.₉Si₀.₁O₁.₁₃N₀.₂₈ on GaN", "family": "amorphous insulators on GaN and silicon carbide", "design": {"channel": "GaN", "host": "Ga", "guest": "Si", "share": 0.1, "nitrogen": 0.2}, "what": "one periodic stack of amorphous Ga₀.₉Si₀.₁O₁.₁₃N₀.₂₈ and GaN(0001), with two interfaces", "formula": "Ga172H18N138O72Si6", "method": "Quenched from the melt with the learned potential PET-MAD, and partly relaxed in r²SCAN with the channel's inner planes held. The barriers use this stack's line-up, HSE06 edges for the channel, and dielectric-dependent PBE0 edges for the vibrating glass. The channel is two mirrored halves, whose backs are capped with hydrogen and face each other across a gap.", "check_against_measurements": {"summary": "Barriers for holes were compared with 18 photoemission values from three groups, mostly of simple oxides on GaN. A change of insulator within one group's values was 0.63 eV off, against 1.03 eV for predicting no change, but among the metal oxides alone it was hardly better than predicting no change. Barriers for electrons failed the same check (1.6 eV off, no better than no change), and oxynitrides, the interface's own dipole and the other properties are unchecked.", "properties": {"barrier for holes": {"bar": "missed, with an error in a change of 0.63 eV, where 0.5 was allowed and predicting no change gives 1.03", "least_change_taken_as_resolved": "0.65 eV"}}, "failed": {"barrier for electrons": "an error in a change of 1.63 eV, against a bar of 0.50 and 1.60 for predicting no change"}}, "caveats": ["By our own rule, a cell is partly crystallised if its cations' strongest Bragg peak is over half a perfect crystal's. Glassy ones have 0.15 to 0.4 of it, and some lie between.", "The hybrid's gaps of these glasses can miss those of real films by about 2 eV either way. Silica's is 9.9 eV against a measured 8.9 (Afanas'ev and Stesmans, 2000), and MgO's barriers on GaN are 2.3 eV for holes and 0.1 for electrons, against a measured 1.2 and 2.8 (Supardan and colleagues, 2019)."], "caution": "Some of these results are doubtful; see the notes after them.", "against_photoemission": "This very pair wasn't compared. In the check's Ga₂O₃ on GaN, the insulator's conduction edge over the channel's valence edge is 0.38 eV below one group's measured value, and the barrier for holes is within 0.1 eV of one group's measured value. Nitrogen moves the valence edge, and this design may miss by another amount.", "quench_ps": 14.1, "partly_crystallised": false, "strongest_bragg_peak_of_the_cations": 0.225, "barriers_ev": {"electrons": 0.496, "holes": 0.315}, "r2scan_gap_at_one_k_point_ev": 1.366, "largest_force_left_ev_angstrom": 0.086, "structure_from_learned_potential": {"lattice_angstrom": [[9.567, 5.524, 0.0], [-9.567, 5.524, 0.0], [0.0, 0.0, 48.164]], "sites_fractional": [["Ga", 0.002, 0.5059, 0.583], ["Ga", 0.1636, 0.8323, 0.5839], ["Ga", 0.0, 0.0019, 0.583], ["Ga", 0.1605, 0.3335, 0.586], ["Ga", 0.3328, 0.6688, 0.5815], ["Ga", 0.3322, 0.1685, 0.5827], ["Ga", 0.4984, 0.5036, 0.582], ["Ga", 0.6667, 0.8306, 0.5807], ["Ga", 0.4991, 0.9989, 0.5811], ["Ga", 0.6632, 0.3369, 0.5803], ["Ga", 0.8287, 0.6691, 0.5814], ["Ga", 0.8331, 0.1718, 0.5818], ["N", 0.1678, 0.6702, 0.5686], ["N", 0.3313, 0.9999, 0.5699], ["N", 0.1661, 0.1706, 0.5701], ["N", 0.329, 0.499, 0.5704], ["N", 0.501, 0.8333, 0.5684], ["N", 0.4955, 0.3357, 0.5686], ["N", 0.6644, 0.6654, 0.5676], ["N", 0.8322, 0.0025, 0.5701], ["N", 0.6648, 0.1686, 0.5686], ["N", 0.833, 0.5034, 0.5694], ["N", 0.9981, 0.8339, 0.5692], ["N", 0.9989, 0.3371, 0.5691], ["Ga", 0.1666, 0.6674, 0.5286], ["Ga", 0.3324, 0.9996, 0.529], ["Ga", 0.1668, 0.1679, 0.5294], ["Ga", 0.3319, 0.4989, 0.5293], ["Ga", 0.4998, 0.833, 0.5282], ["Ga", 0.4988, 0.3333, 0.5284], ["Ga", 0.6664, 0.6659, 0.5277], ["Ga", 0.8337, 0.0006, 0.5289], ["Ga", 0.6667, 0.1668, 0.5283], ["Ga", 0.8342, 0.5008, 0.5286], ["Ga", 0.0002, 0.8337, 0.5289], ["Ga", 0.0008, 0.3343, 0.529], ["N", 0.0, 0.5, 0.5153], ["N", 0.1667, 0.8333, 0.5153], ["N", 0.0, 0.0, 0.5153], ["N", 0.1667, 0.3333, 0.5153], ["N", 0.3333, 0.6667, 0.5153], ["N", 0.3333, 0.1667, 0.5153], ["N", 0.5, 0.5, 0.5153], ["N", 0.6667, 0.8333, 0.5153], ["N", 0.5, 0.0, 0.5153], ["N", 0.6667, 0.3333, 0.5153], ["N", 0.8333, 0.6667, 0.5153], ["N", 0.8333, 0.1667, 0.5153], ["Ga", 0.0, 0.5, 0.4747], ["Ga", 0.1667, 0.8333, 0.4747], ["Ga", 0.0, 0.0, 0.4747], ["Ga", 0.1667, 0.3333, 0.4747], ["Ga", 0.3333, 0.6667, 0.4747], ["Ga", 0.3333, 0.1667, 0.4747], ["Ga", 0.5, 0.5, 0.4747], ["Ga", 0.6667, 0.8333, 0.4747], ["Ga", 0.5, 0.0, 0.4747], ["Ga", 0.6667, 0.3333, 0.4747], ["Ga", 0.8333, 0.6667, 0.4747], ["Ga", 0.8333, 0.1667, 0.4747], ["N", 0.1667, 0.6667, 0.4614], ["N", 0.3333, 1.0, 0.4614], ["N", 0.1667, 0.1667, 0.4614], ["N", 0.3333, 0.5, 0.4614], ["N", 0.5, 0.8333, 0.4614], ["N", 0.5, 0.3333, 0.4614], ["N", 0.6667, 0.6667, 0.4614], ["N", 0.8333, 1.0, 0.4614], ["N", 0.6667, 0.1667, 0.4614], ["N", 0.8333, 0.5, 0.4614], ["N", 0.0, 0.8333, 0.4614], ["N", 1.0, 0.3333, 0.4614], ["Ga", 0.1667, 0.6667, 0.4208], ["Ga", 0.3333, 1.0, 0.4208], ["Ga", 0.1667, 0.1667, 0.4208], ["Ga", 0.3333, 0.5, 0.4208], ["Ga", 0.5, 0.8333, 0.4208], ["Ga", 0.5, 0.3333, 0.4208], ["Ga", 0.6667, 0.6667, 0.4208], ["Ga", 0.8333, 1.0, 0.4208], ["Ga", 0.6667, 0.1667, 0.4208], ["Ga", 0.8333, 0.5, 0.4208], ["Ga", 0.0, 0.8333, 0.4208], ["Ga", 1.0, 0.3333, 0.4208], ["N", 0.0, 0.5, 0.4075], ["N", 0.1667, 0.8333, 0.4075], ["N", 0.0, 0.0, 0.4075], ["N", 0.1667, 0.3333, 0.4075], ["N", 0.3333, 0.6667, 0.4075], ["N", 0.3333, 0.1667, 0.4075], ["N", 0.5, 0.5, 0.4075], ["N", 0.6667, 0.8333, 0.4075], ["N", 0.5, 0.0, 0.4075], ["N", 0.6667, 0.3333, 0.4075], ["N", 0.8333, 0.6667, 0.4075], ["N", 0.8333, 0.1667, 0.4075], ["Ga", 0.0, 0.5, 0.3668], ["Ga", 0.1667, 0.8333, 0.3668], ["Ga", 0.0, 0.0, 0.3668], ["Ga", 0.1667, 0.3333, 0.3668], ["Ga", 0.3333, 0.6667, 0.3668], ["Ga", 0.3333, 0.1667, 0.3668], ["Ga", 0.5, 0.5, 0.3668], ["Ga", 0.6667, 0.8333, 0.3668], ["Ga", 0.5, 0.0, 0.3668], ["Ga", 0.6667, 0.3333, 0.3668], ["Ga", 0.8333, 0.6667, 0.3668], ["Ga", 0.8333, 0.1667, 0.3668], ["N", 0.1667, 0.6667, 0.3536], ["N", 0.3333, 1.0, 0.3536], ["N", 0.1667, 0.1667, 0.3536], ["N", 0.3333, 0.5, 0.3536], ["N", 0.5, 0.8333, 0.3536], ["N", 0.5, 0.3333, 0.3536], ["N", 0.6667, 0.6667, 0.3536], ["N", 0.8333, 1.0, 0.3536], ["N", 0.6667, 0.1667, 0.3536], ["N", 0.8333, 0.5, 0.3536], ["N", 0.0, 0.8333, 0.3536], ["N", 1.0, 0.3333, 0.3536], ["H", 0.3333, 1.0, 0.3324], ["H", 0.1667, 0.1667, 0.3324], ["H", 0.3333, 0.5, 0.3324], ["H", 0.5, 0.8333, 0.3324], ["H", 0.6667, 0.6667, 0.3324], ["H", 0.6667, 0.1667, 0.3324], ["H", 0.8333, 0.5, 0.3324], ["H", 0.0, 0.8333, 0.3324], ["H", 1.0, 0.3333, 0.3324], ["Ga", 0.0039, 0.5047, 0.0003], ["Ga", 0.1642, 0.8375, 0.0006], ["Ga", 0.9991, 0.0041, 0.0], ["Ga", 0.1701, 0.3369, 0.0016], ["Ga", 0.3353, 0.6754, 0.0036], ["Ga", 0.3391, 0.1681, 0.9981], ["Ga", 0.5047, 0.5035, 0.0037], ["Ga", 0.6673, 0.8336, 0.0004], ["Ga", 0.51, 0.0059, 0.9993], ["Ga", 0.6775, 0.3475, 0.9986], ["Ga", 0.8376, 0.6746, 0.0007], ["Ga", 0.8382, 0.1728, 0.0016], ["N", 0.1664, 0.6726, 0.0143], ["N", 0.3371, 0.0017, 0.0121], ["N", 0.172, 0.1689, 0.0118], ["N", 0.3359, 0.5044, 0.0142], ["N", 0.5044, 0.8393, 0.0142], ["N", 0.5036, 0.3335, 0.0128], ["N", 0.6705, 0.6699, 0.0147], ["N", 0.8346, 0.0042, 0.0139], ["N", 0.674, 0.179, 0.0132], ["N", 0.8394, 0.5086, 0.0135], ["N", 0.0013, 0.8407, 0.014], ["N", 0.0052, 0.3388, 0.0142], ["Ga", 0.1659, 0.6672, 0.0545], ["Ga", 0.3342, 0.0002, 0.0532], ["Ga", 0.1677, 0.1662, 0.0534], ["Ga", 0.3333, 0.5002, 0.0547], ["Ga", 0.5016, 0.835, 0.0543], ["Ga", 0.5007, 0.3323, 0.0537], ["Ga", 0.668, 0.668, 0.0546], ["Ga", 0.8337, 0.0005, 0.0541], ["Ga", 0.6676, 0.1686, 0.0537], ["Ga", 0.8337, 0.5005, 0.0539], ["Ga", 0.0, 0.834, 0.0542], ["Ga", 0.0004, 0.3341, 0.0544], ["N", 0.0, 0.5, 0.0672], ["N", 0.1667, 0.8333, 0.0672], ["N", 0.0, 0.0, 0.0672], ["N", 0.1667, 0.3333, 0.0672], ["N", 0.3333, 0.6667, 0.0672], ["N", 0.3333, 0.1667, 0.0672], ["N", 0.5, 0.5, 0.0672], ["N", 0.6667, 0.8333, 0.0672], ["N", 0.5, 0.0, 0.0672], ["N", 0.6667, 0.3333, 0.0672], ["N", 0.8333, 0.6667, 0.0672], ["N", 0.8333, 0.1667, 0.0672], ["Ga", 0.0, 0.5, 0.1078], ["Ga", 0.1667, 0.8333, 0.1078], ["Ga", 0.0, 0.0, 0.1078], ["Ga", 0.1667, 0.3333, 0.1078], ["Ga", 0.3333, 0.6667, 0.1078], ["Ga", 0.3333, 0.1667, 0.1078], ["Ga", 0.5, 0.5, 0.1078], ["Ga", 0.6667, 0.8333, 0.1078], ["Ga", 0.5, 0.0, 0.1078], ["Ga", 0.6667, 0.3333, 0.1078], ["Ga", 0.8333, 0.6667, 0.1078], ["Ga", 0.8333, 0.1667, 0.1078], ["N", 0.1667, 0.6667, 0.1211], ["N", 0.3333, 1.0, 0.1211], ["N", 0.1667, 0.1667, 0.1211], ["N", 0.3333, 0.5, 0.1211], ["N", 0.5, 0.8333, 0.1211], ["N", 0.5, 0.3333, 0.1211], ["N", 0.6667, 0.6667, 0.1211], ["N", 0.8333, 1.0, 0.1211], ["N", 0.6667, 0.1667, 0.1211], ["N", 0.8333, 0.5, 0.1211], ["N", 0.0, 0.8333, 0.1211], ["N", 1.0, 0.3333, 0.1211], ["Ga", 0.1667, 0.6667, 0.1618], ["Ga", 0.3333, 1.0, 0.1618], ["Ga", 0.1667, 0.1667, 0.1618], ["Ga", 0.3333, 0.5, 0.1618], ["Ga", 0.5, 0.8333, 0.1618], ["Ga", 0.5, 0.3333, 0.1618], ["Ga", 0.6667, 0.6667, 0.1618], ["Ga", 0.8333, 1.0, 0.1618], ["Ga", 0.6667, 0.1667, 0.1618], ["Ga", 0.8333, 0.5, 0.1618], ["Ga", 0.0, 0.8333, 0.1618], ["Ga", 1.0, 0.3333, 0.1618], ["N", 0.0, 0.5, 0.1751], ["N", 0.1667, 0.8333, 0.1751], ["N", 0.0, 0.0, 0.1751], ["N", 0.1667, 0.3333, 0.1751], ["N", 0.3333, 0.6667, 0.1751], ["N", 0.3333, 0.1667, 0.1751], ["N", 0.5, 0.5, 0.1751], ["N", 0.6667, 0.8333, 0.1751], ["N", 0.5, 0.0, 0.1751], ["N", 0.6667, 0.3333, 0.1751], ["N", 0.8333, 0.6667, 0.1751], ["N", 0.8333, 0.1667, 0.1751], ["Ga", 0.0, 0.5, 0.2157], ["Ga", 0.1667, 0.8333, 0.2157], ["Ga", 0.0, 0.0, 0.2157], ["Ga", 0.1667, 0.3333, 0.2157], ["Ga", 0.3333, 0.6667, 0.2157], ["Ga", 0.3333, 0.1667, 0.2157], ["Ga", 0.5, 0.5, 0.2157], ["Ga", 0.6667, 0.8333, 0.2157], ["Ga", 0.5, 0.0, 0.2157], ["Ga", 0.6667, 0.3333, 0.2157], ["Ga", 0.8333, 0.6667, 0.2157], ["Ga", 0.8333, 0.1667, 0.2157], ["N", 0.1667, 0.6667, 0.229], ["N", 0.3333, 1.0, 0.229], ["N", 0.1667, 0.1667, 0.229], ["N", 0.3333, 0.5, 0.229], ["N", 0.5, 0.8333, 0.229], ["N", 0.5, 0.3333, 0.229], ["N", 0.6667, 0.6667, 0.229], ["N", 0.8333, 1.0, 0.229], ["N", 0.6667, 0.1667, 0.229], ["N", 0.8333, 0.5, 0.229], ["N", 0.0, 0.8333, 0.229], ["N", 1.0, 0.3333, 0.229], ["H", 0.3333, 1.0, 0.2502], ["H", 0.1667, 0.1667, 0.2502], ["H", 0.3333, 0.5, 0.2502], ["H", 0.5, 0.8333, 0.2502], ["H", 0.6667, 0.6667, 0.2502], ["H", 0.6667, 0.1667, 0.2502], ["H", 0.8333, 0.5, 0.2502], ["H", 0.0, 0.8333, 0.2502], ["H", 1.0, 0.3333, 0.2502], ["O", 0.1319, 0.3339, 0.6234], ["Ga", 0.5154, 0.0489, 0.6828], ["Ga", 0.3526, 0.5271, 0.9532], ["O", 0.7524, 0.8468, 0.866], ["Ga", 0.5149, 0.8266, 0.6365], ["Si", 0.3886, 0.2327, 0.7498], ["N", 0.0056, 0.5177, 0.8451], ["O", 0.4541, 0.5167, 0.7069], ["Ga", 0.533, 0.8783, 0.7921], ["O", 0.4233, 0.2894, 0.6743], ["O", 0.5075, 0.8014, 0.9008], ["O", 0.3538, 0.5358, 0.9166], ["O", 0.1027, 0.8991, 0.7805], ["O", 0.9375, 0.3464, 0.9132], ["Ga", 0.3691, 0.9604, 0.7394], ["Ga", 0.0984, 0.9128, 0.7393], ["O", 0.121, 0.808, 0.9625], ["O", 0.6508, 0.5316, 0.6614], ["Ga", 0.1619, 0.63, 0.7418], ["Ga", 0.0247, 0.3384, 0.9462], ["O", 0.6455, 0.7857, 0.6187], ["O", 0.2095, 0.8037, 0.8273], ["Ga", 0.7005, 0.4618, 0.7438], ["O", 0.744, 0.9915, 0.9145], ["O", 0.7846, 0.031, 0.8223], ["O", 0.7484, 0.3506, 0.7636], ["Si", 0.3581, 0.845, 0.8436], ["Si", 0.6587, 0.6589, 0.6405], ["Ga", 0.1649, 0.6751, 0.9475], ["O", 0.8538, 0.1814, 0.7292], ["Ga", 0.5041, 0.343, 0.6382], ["O", 0.9804, 0.9906, 0.9612], ["O", 0.3717, 0.1595, 0.9594], ["O", 0.8384, 0.6607, 0.8556], ["N", 0.1882, 0.804, 0.7287], ["O", 0.9988, 0.4784, 0.7269], ["Ga", 0.4859, 0.3565, 0.8415], ["Ga", 0.8983, 0.3371, 0.7515], ["Ga", 0.9622, 0.6689, 0.6369], ["Ga", 0.5136, 0.1723, 0.8738], ["O", 0.4679, 0.4229, 0.8074], ["O", 0.4504, 0.1749, 0.7742], ["Ga", 0.5725, 0.5907, 0.787], ["O", 0.2052, 0.426, 0.8148], ["Ga", 0.3171, 0.6575, 0.8951], ["Ga", 0.7571, 0.7671, 0.7347], ["N", 0.0158, 0.498, 0.9608], ["Ga", 0.193, 0.7925, 0.7894], ["O", 0.9366, 0.8894, 0.8242], ["O", 0.6347, 0.2155, 0.6677], ["O", 0.1469, 0.2838, 0.7062], ["N", 0.6282, 0.5921, 0.9087], ["O", 0.874, 0.5639, 0.9096], ["Ga", 0.5752, 0.9915, 0.9039], ["N", 0.0134, 0.5284, 0.6226], ["Ga", 0.431, 0.6683, 0.6971], ["Ga", 0.9176, 0.8444, 0.8717], ["O", 0.3928, 0.1731, 0.8489], ["N", 0.6944, 0.6144, 0.7587], ["O", 0.8297, 0.1987, 0.6207], ["O", 0.3472, 0.6956, 0.6203], ["O", 0.6152, 0.3769, 0.8699], ["O", 0.8796, 0.1785, 0.9633], ["Ga", 0.9213, 0.4951, 0.6921], ["Ga", 0.747, 0.1527, 0.8416], ["O", 0.31, 0.7135, 0.6761], ["Si", 0.0388, 0.9879, 0.7988], ["Ga", 0.6786, 0.7955, 0.9029], ["Ga", 0.9861, 0.844, 0.9425], ["O", 0.1885, 0.4656, 0.8788], ["O", 0.3194, 0.6672, 0.9652], ["O", 0.6139, 0.9515, 0.6664], ["N", 0.2748, 0.0839, 0.731], ["Ga", 0.2159, 0.8722, 0.8957], ["O", 0.5312, 0.9947, 0.6192], ["O", 0.4917, 0.9361, 0.825], ["O", 0.0205, 0.9984, 0.62], ["O", 0.1872, 0.3575, 0.9622], ["N", 0.3182, 0.3346, 0.7591], ["O", 0.3694, 0.9304, 0.8719], ["O", 0.5029, 0.5121, 0.9651], ["Ga", 0.02, 0.6854, 0.8479], ["Ga", 0.0004, 0.4048, 0.8759], ["Ga", 0.2301, 0.0, 0.6402], ["O", 0.9384, 0.0058, 0.7762], ["Ga", 0.6722, 0.0132, 0.7331], ["O", 0.8878, 0.8441, 0.9108], ["N", 0.151, 0.8192, 0.6237], ["Ga", 0.7425, 0.5452, 0.8848], ["O", 0.6846, 0.2411, 0.819], ["Ga", 0.6667, 0.5478, 0.9448], ["O", 0.64, 0.3201, 0.6185], ["Ga", 0.1919, 0.672, 0.6402], ["N", 0.6875, 0.3772, 0.957], ["O", 0.9464, 0.3502, 0.6747], ["O", 0.1615, 0.1378, 0.8092], ["N", 0.2025, 0.7144, 0.911], ["N", 0.5295, 0.0336, 0.7201], ["Ga", 0.2932, 0.5095, 0.8469], ["O", 0.8079, 0.6709, 0.6212], ["O", 0.5212, 0.3311, 0.7292], ["O", 0.3501, 0.6983, 0.854], ["N", 0.6662, 0.0422, 0.7724], ["O", 0.1875, 0.9915, 0.9192], ["Ga", 0.8631, 0.4472, 0.936], ["O", 0.5236, 0.5112, 0.6206], ["Ga", 0.288, 0.1228, 0.6915], ["O", 0.9345, 0.862, 0.724], ["O", 0.938, 0.2629, 0.8488], ["O", 0.1051, 0.6104, 0.7786], ["Ga", 0.6613, 0.1742, 0.6334], ["O", 0.4254, 0.4687, 0.8605], ["Ga", 0.44, 0.4515, 0.8985], ["O", 0.1299, 0.0393, 0.6691], ["O", 0.7586, 0.4848, 0.7071], ["O", 0.3024, 0.5962, 0.7301], ["Ga", 0.2856, 0.4152, 0.7276], ["O", 0.8336, 0.6792, 0.9619], ["O", 0.5592, 0.0367, 0.9628], ["Ga", 0.5648, 0.1882, 0.9477], ["O", 0.3484, 0.1712, 0.6215], ["O", 0.651, 0.1196, 0.8744], ["Ga", 0.961, 0.9906, 0.6544], ["N", 0.0346, 0.6611, 0.6723], ["O", 0.8697, 0.0478, 0.6796], ["Ga", 0.8151, 0.9979, 0.9489], ["Ga", 0.9896, 0.3561, 0.6362], ["O", 0.6787, 0.8356, 0.9632], ["O", 0.3702, 0.8683, 0.7735], ["O", 0.3505, 0.2747, 0.9125], ["Ga", 0.2036, 0.802, 0.6891], ["N", 0.6566, 0.8416, 0.7148], ["N", 0.3255, 0.984, 0.6737], ["Ga", 0.0167, 0.4017, 0.8181], ["Ga", 0.744, 0.8486, 0.8273], ["Ga", 0.6188, 0.1884, 0.7843], ["O", 0.551, 0.7075, 0.6643], ["Si", 0.7083, 0.8854, 0.6799], ["Ga", 0.266, 0.3154, 0.7957], ["N", 0.4773, 0.1145, 0.913], ["O", 0.9562, 0.2945, 0.785], ["Si", 0.3343, 0.1342, 0.9254], ["N", 0.5869, 0.7464, 0.8041], ["Ga", 0.5646, 0.4398, 0.6941], ["Ga", 0.9685, 0.2248, 0.6976], ["O", 0.0845, 0.8471, 0.8694], ["O", 0.7928, 0.8165, 0.6622], ["Ga", 0.8464, 0.0962, 0.7867]]}, "structure_after_r2scan": {"lattice_angstrom": [[9.567, 5.524, 0.0], [-9.567, 5.524, 0.0], [0.0, 0.0, 48.164]], "sites_fractional": [["Ga", 0.0, 0.5014, 0.5828], ["Ga", 0.1611, 0.8275, 0.5837], ["Ga", 0.9975, 0.998, 0.5831], ["Ga", 0.161, 0.3317, 0.5856], ["Ga", 0.333, 0.6662, 0.5803], ["Ga", 0.3305, 0.1632, 0.5827], ["Ga", 0.4973, 0.4983, 0.581], ["Ga", 0.6662, 0.8268, 0.5809], ["Ga", 0.4998, 0.9942, 0.5818], ["Ga", 0.6618, 0.3318, 0.5809], ["Ga", 0.8266, 0.6656, 0.5823], ["Ga", 0.8331, 0.1683, 0.5817], ["N", 0.1659, 0.666, 0.5684], ["N", 0.3313, 0.9953, 0.5701], ["N", 0.1648, 0.1668, 0.5703], ["N", 0.329, 0.4961, 0.5698], ["N", 0.5019, 0.8309, 0.568], ["N", 0.4945, 0.33, 0.5685], ["N", 0.6638, 0.662, 0.5674], ["N", 0.8308, 0.999, 0.5698], ["N", 0.6642, 0.1648, 0.5688], ["N", 0.8307, 0.4998, 0.5697], ["N", 0.996, 0.8302, 0.5693], ["N", 0.9984, 0.334, 0.5689], ["Ga", 0.1662, 0.6669, 0.5285], ["Ga", 0.3327, 0.9991, 0.5292], ["Ga", 0.1665, 0.1675, 0.5295], ["Ga", 0.3319, 0.4985, 0.529], ["Ga", 0.5004, 0.8332, 0.5281], ["Ga", 0.4989, 0.3326, 0.5284], ["Ga", 0.6668, 0.6659, 0.5278], ["Ga", 0.8335, 0.0002, 0.5289], ["Ga", 0.6665, 0.1663, 0.5285], ["Ga", 0.8336, 0.5005, 0.529], ["Ga", 0.9997, 0.833, 0.529], ["Ga", 0.0007, 0.334, 0.5289], ["N", 0.0, 0.5, 0.5153], ["N", 0.1667, 0.8333, 0.5153], ["N", 0.0, 0.0, 0.5153], ["N", 0.1667, 0.3333, 0.5153], ["N", 0.3333, 0.6667, 0.5153], ["N", 0.3333, 0.1667, 0.5153], ["N", 0.5, 0.5, 0.5153], ["N", 0.6667, 0.8333, 0.5153], ["N", 0.5, 0.0, 0.5153], ["N", 0.6667, 0.3333, 0.5153], ["N", 0.8333, 0.6667, 0.5153], ["N", 0.8333, 0.1667, 0.5153], ["Ga", 0.0, 0.5, 0.4747], ["Ga", 0.1667, 0.8333, 0.4747], ["Ga", 0.0, 0.0, 0.4747], ["Ga", 0.1667, 0.3333, 0.4747], ["Ga", 0.3333, 0.6667, 0.4747], ["Ga", 0.3333, 0.1667, 0.4747], ["Ga", 0.5, 0.5, 0.4747], ["Ga", 0.6667, 0.8333, 0.4747], ["Ga", 0.5, 0.0, 0.4747], ["Ga", 0.6667, 0.3333, 0.4747], ["Ga", 0.8333, 0.6667, 0.4747], ["Ga", 0.8333, 0.1667, 0.4747], ["N", 0.1667, 0.6667, 0.4614], ["N", 0.3333, 1.0, 0.4614], ["N", 0.1667, 0.1667, 0.4614], ["N", 0.3333, 0.5, 0.4614], ["N", 0.5, 0.8333, 0.4614], ["N", 0.5, 0.3333, 0.4614], ["N", 0.6667, 0.6667, 0.4614], ["N", 0.8333, 1.0, 0.4614], ["N", 0.6667, 0.1667, 0.4614], ["N", 0.8333, 0.5, 0.4614], ["N", 0.0, 0.8333, 0.4614], ["N", 1.0, 0.3333, 0.4614], ["Ga", 0.1667, 0.6667, 0.4208], ["Ga", 0.3333, 1.0, 0.4208], ["Ga", 0.1667, 0.1667, 0.4208], ["Ga", 0.3333, 0.5, 0.4208], ["Ga", 0.5, 0.8333, 0.4208], ["Ga", 0.5, 0.3333, 0.4208], ["Ga", 0.6667, 0.6667, 0.4208], ["Ga", 0.8333, 1.0, 0.4208], ["Ga", 0.6667, 0.1667, 0.4208], ["Ga", 0.8333, 0.5, 0.4208], ["Ga", 0.0, 0.8333, 0.4208], ["Ga", 1.0, 0.3333, 0.4208], ["N", 0.0, 0.5, 0.4075], ["N", 0.1667, 0.8333, 0.4075], ["N", 0.0, 0.0, 0.4075], ["N", 0.1667, 0.3333, 0.4075], ["N", 0.3333, 0.6667, 0.4075], ["N", 0.3333, 0.1667, 0.4075], ["N", 0.5, 0.5, 0.4075], ["N", 0.6667, 0.8333, 0.4075], ["N", 0.5, 0.0, 0.4075], ["N", 0.6667, 0.3333, 0.4075], ["N", 0.8333, 0.6667, 0.4075], ["N", 0.8333, 0.1667, 0.4075], ["Ga", 0.0, 0.5, 0.3668], ["Ga", 0.1667, 0.8333, 0.3668], ["Ga", 0.0, 0.0, 0.3668], ["Ga", 0.1667, 0.3333, 0.3668], ["Ga", 0.3333, 0.6667, 0.3668], ["Ga", 0.3333, 0.1667, 0.3668], ["Ga", 0.5, 0.5, 0.3668], ["Ga", 0.6667, 0.8333, 0.3668], ["Ga", 0.5, 0.0, 0.3668], ["Ga", 0.6667, 0.3333, 0.3668], ["Ga", 0.8333, 0.6667, 0.3668], ["Ga", 0.8333, 0.1667, 0.3668], ["N", 0.1667, 0.6667, 0.3536], ["N", 0.3333, 1.0, 0.3536], ["N", 0.1667, 0.1667, 0.3536], ["N", 0.3333, 0.5, 0.3536], ["N", 0.5, 0.8333, 0.3536], ["N", 0.5, 0.3333, 0.3536], ["N", 0.6667, 0.6667, 0.3536], ["N", 0.8333, 1.0, 0.3536], ["N", 0.6667, 0.1667, 0.3536], ["N", 0.8333, 0.5, 0.3536], ["N", 0.0, 0.8333, 0.3536], ["N", 1.0, 0.3333, 0.3536], ["H", 0.3333, 1.0, 0.3324], ["H", 0.1667, 0.1667, 0.3324], ["H", 0.3333, 0.5, 0.3324], ["H", 0.5, 0.8333, 0.3324], ["H", 0.6667, 0.6667, 0.3324], ["H", 0.6667, 0.1667, 0.3324], ["H", 0.8333, 0.5, 0.3324], ["H", 0.0, 0.8333, 0.3324], ["H", 1.0, 0.3333, 0.3324], ["Ga", 0.0018, 0.5008, 1.0], ["Ga", 0.163, 0.8339, 0.0003], ["Ga", 0.9977, 0.0008, 0.9996], ["Ga", 0.1689, 0.3341, 0.0015], ["Ga", 0.3341, 0.6728, 0.0032], ["Ga", 0.3374, 0.1648, 0.998], ["Ga", 0.504, 0.501, 0.0034], ["Ga", 0.6662, 0.8308, 0.0004], ["Ga", 0.509, 0.0031, 0.9993], ["Ga", 0.6757, 0.3437, 0.9981], ["Ga", 0.8363, 0.6716, 0.0001], ["Ga", 0.8369, 0.1692, 0.0014], ["N", 0.1651, 0.6693, 0.0141], ["N", 0.3358, 0.9988, 0.012], ["N", 0.1707, 0.166, 0.0118], ["N", 0.3354, 0.5023, 0.0141], ["N", 0.5031, 0.8365, 0.0141], ["N", 0.5022, 0.3305, 0.0127], ["N", 0.6699, 0.6672, 0.0146], ["N", 0.834, 0.0014, 0.0139], ["N", 0.6732, 0.1761, 0.0131], ["N", 0.8378, 0.5055, 0.0133], ["N", 0.0002, 0.8377, 0.0137], ["N", 0.004, 0.3356, 0.0142], ["Ga", 0.1656, 0.6669, 0.0543], ["Ga", 0.3339, 0.9997, 0.0531], ["Ga", 0.1674, 0.1659, 0.0533], ["Ga", 0.3334, 0.5002, 0.0546], ["Ga", 0.5012, 0.8347, 0.0542], ["Ga", 0.5005, 0.3318, 0.0536], ["Ga", 0.668, 0.6676, 0.0545], ["Ga", 0.8335, 0.0001, 0.054], ["Ga", 0.6676, 0.1685, 0.0536], ["Ga", 0.8335, 0.5004, 0.0537], ["Ga", 0.9997, 0.8337, 0.054], ["Ga", 0.0002, 0.3338, 0.0543], ["N", 0.0, 0.5, 0.0672], ["N", 0.1667, 0.8333, 0.0672], ["N", 0.0, 0.0, 0.0672], ["N", 0.1667, 0.3333, 0.0672], ["N", 0.3333, 0.6667, 0.0672], ["N", 0.3333, 0.1667, 0.0672], ["N", 0.5, 0.5, 0.0672], ["N", 0.6667, 0.8333, 0.0672], ["N", 0.5, 0.0, 0.0672], ["N", 0.6667, 0.3333, 0.0672], ["N", 0.8333, 0.6667, 0.0672], ["N", 0.8333, 0.1667, 0.0672], ["Ga", 0.0, 0.5, 0.1078], ["Ga", 0.1667, 0.8333, 0.1078], ["Ga", 0.0, 0.0, 0.1078], ["Ga", 0.1667, 0.3333, 0.1078], ["Ga", 0.3333, 0.6667, 0.1078], ["Ga", 0.3333, 0.1667, 0.1078], ["Ga", 0.5, 0.5, 0.1078], ["Ga", 0.6667, 0.8333, 0.1078], ["Ga", 0.5, 0.0, 0.1078], ["Ga", 0.6667, 0.3333, 0.1078], ["Ga", 0.8333, 0.6667, 0.1078], ["Ga", 0.8333, 0.1667, 0.1078], ["N", 0.1667, 0.6667, 0.1211], ["N", 0.3333, 1.0, 0.1211], ["N", 0.1667, 0.1667, 0.1211], ["N", 0.3333, 0.5, 0.1211], ["N", 0.5, 0.8333, 0.1211], ["N", 0.5, 0.3333, 0.1211], ["N", 0.6667, 0.6667, 0.1211], ["N", 0.8333, 1.0, 0.1211], ["N", 0.6667, 0.1667, 0.1211], ["N", 0.8333, 0.5, 0.1211], ["N", 0.0, 0.8333, 0.1211], ["N", 1.0, 0.3333, 0.1211], ["Ga", 0.1667, 0.6667, 0.1618], ["Ga", 0.3333, 1.0, 0.1618], ["Ga", 0.1667, 0.1667, 0.1618], ["Ga", 0.3333, 0.5, 0.1618], ["Ga", 0.5, 0.8333, 0.1618], ["Ga", 0.5, 0.3333, 0.1618], ["Ga", 0.6667, 0.6667, 0.1618], ["Ga", 0.8333, 1.0, 0.1618], ["Ga", 0.6667, 0.1667, 0.1618], ["Ga", 0.8333, 0.5, 0.1618], ["Ga", 0.0, 0.8333, 0.1618], ["Ga", 1.0, 0.3333, 0.1618], ["N", 0.0, 0.5, 0.1751], ["N", 0.1667, 0.8333, 0.1751], ["N", 0.0, 0.0, 0.1751], ["N", 0.1667, 0.3333, 0.1751], ["N", 0.3333, 0.6667, 0.1751], ["N", 0.3333, 0.1667, 0.1751], ["N", 0.5, 0.5, 0.1751], ["N", 0.6667, 0.8333, 0.1751], ["N", 0.5, 0.0, 0.1751], ["N", 0.6667, 0.3333, 0.1751], ["N", 0.8333, 0.6667, 0.1751], ["N", 0.8333, 0.1667, 0.1751], ["Ga", 0.0, 0.5, 0.2157], ["Ga", 0.1667, 0.8333, 0.2157], ["Ga", 0.0, 0.0, 0.2157], ["Ga", 0.1667, 0.3333, 0.2157], ["Ga", 0.3333, 0.6667, 0.2157], ["Ga", 0.3333, 0.1667, 0.2157], ["Ga", 0.5, 0.5, 0.2157], ["Ga", 0.6667, 0.8333, 0.2157], ["Ga", 0.5, 0.0, 0.2157], ["Ga", 0.6667, 0.3333, 0.2157], ["Ga", 0.8333, 0.6667, 0.2157], ["Ga", 0.8333, 0.1667, 0.2157], ["N", 0.1667, 0.6667, 0.229], ["N", 0.3333, 1.0, 0.229], ["N", 0.1667, 0.1667, 0.229], ["N", 0.3333, 0.5, 0.229], ["N", 0.5, 0.8333, 0.229], ["N", 0.5, 0.3333, 0.229], ["N", 0.6667, 0.6667, 0.229], ["N", 0.8333, 1.0, 0.229], ["N", 0.6667, 0.1667, 0.229], ["N", 0.8333, 0.5, 0.229], ["N", 0.0, 0.8333, 0.229], ["N", 1.0, 0.3333, 0.229], ["H", 0.3333, 1.0, 0.2502], ["H", 0.1667, 0.1667, 0.2502], ["H", 0.3333, 0.5, 0.2502], ["H", 0.5, 0.8333, 0.2502], ["H", 0.6667, 0.6667, 0.2502], ["H", 0.6667, 0.1667, 0.2502], ["H", 0.8333, 0.5, 0.2502], ["H", 0.0, 0.8333, 0.2502], ["H", 1.0, 0.3333, 0.2502], ["O", 0.1377, 0.3388, 0.6229], ["Ga", 0.5141, 0.0326, 0.6835], ["Ga", 0.3509, 0.5223, 0.9532], ["O", 0.742, 0.8279, 0.8659], ["Ga", 0.515, 0.8118, 0.637], ["Si", 0.3852, 0.2181, 0.7505], ["N", 0.997, 0.5006, 0.8449], ["O", 0.4446, 0.4942, 0.7053], ["Ga", 0.5259, 0.865, 0.7923], ["O", 0.4242, 0.2689, 0.6744], ["O", 0.4988, 0.7878, 0.901], ["O", 0.3456, 0.523, 0.9167], ["O", 0.0923, 0.8773, 0.7802], ["O", 0.9326, 0.334, 0.9135], ["Ga", 0.3687, 0.9462, 0.7397], ["Ga", 0.1007, 0.8971, 0.739], ["O", 0.1183, 0.8006, 0.9624], ["O", 0.641, 0.5132, 0.6608], ["Ga", 0.1585, 0.6145, 0.7408], ["Ga", 0.0225, 0.3312, 0.9462], ["O", 0.6444, 0.7757, 0.6184], ["O", 0.2012, 0.7851, 0.8271], ["Ga", 0.6971, 0.4532, 0.7445], ["O", 0.7372, 0.9787, 0.9143], ["O", 0.779, 0.0141, 0.8228], ["O", 0.7436, 0.3406, 0.7645], ["Si", 0.3501, 0.8302, 0.8436], ["Si", 0.6417, 0.6404, 0.6406], ["Ga", 0.1601, 0.6669, 0.9473], ["O", 0.8536, 0.1772, 0.7297], ["Ga", 0.4998, 0.3321, 0.6383], ["O", 0.9768, 0.9834, 0.9608], ["O", 0.3656, 0.1506, 0.9592], ["O", 0.8292, 0.6426, 0.8556], ["N", 0.1906, 0.7898, 0.728], ["O", 0.9899, 0.4676, 0.727], ["Ga", 0.4761, 0.341, 0.8418], ["Ga", 0.8943, 0.3288, 0.7526], ["Ga", 0.9549, 0.6592, 0.6376], ["Ga", 0.502, 0.1531, 0.8731], ["O", 0.4593, 0.4068, 0.8078], ["O", 0.4455, 0.1605, 0.7751], ["Ga", 0.5646, 0.5741, 0.787], ["O", 0.1972, 0.4076, 0.8152], ["Ga", 0.3076, 0.6429, 0.8949], ["Ga", 0.7724, 0.7748, 0.7393], ["N", 0.0114, 0.4898, 0.9606], ["Ga", 0.1865, 0.7732, 0.7892], ["O", 0.9238, 0.8663, 0.8235], ["O", 0.6451, 0.1967, 0.6691], ["O", 0.1459, 0.269, 0.7059], ["N", 0.6207, 0.5784, 0.9083], ["O", 0.8657, 0.5464, 0.9085], ["Ga", 0.5674, 0.9777, 0.9044], ["N", 0.0092, 0.5216, 0.6224], ["Ga", 0.3919, 0.6136, 0.6894], ["Ga", 0.9074, 0.8259, 0.8715], ["O", 0.3819, 0.1564, 0.8482], ["N", 0.6933, 0.6065, 0.7596], ["O", 0.833, 0.1963, 0.6203], ["O", 0.3471, 0.6977, 0.6183], ["O", 0.6045, 0.3588, 0.87], ["O", 0.8769, 0.1712, 0.9632], ["Ga", 0.9145, 0.4865, 0.6924], ["Ga", 0.7404, 0.1352, 0.8423], ["O", 0.2859, 0.6844, 0.6732], ["Si", 0.0228, 0.9622, 0.7976], ["Ga", 0.6699, 0.7815, 0.9027], ["Ga", 0.9849, 0.8388, 0.9419], ["O", 0.1807, 0.4521, 0.8786], ["O", 0.3166, 0.6619, 0.9648], ["O", 0.6022, 0.919, 0.6696], ["N", 0.2737, 0.0704, 0.7312], ["Ga", 0.2061, 0.8576, 0.8952], ["O", 0.5381, 0.9857, 0.6197], ["O", 0.4846, 0.9221, 0.8253], ["O", 0.003, 0.9873, 0.6201], ["O", 0.1855, 0.3527, 0.9624], ["N", 0.3159, 0.3218, 0.7597], ["O", 0.3598, 0.9167, 0.8716], ["O", 0.5015, 0.5079, 0.965], ["Ga", 0.0106, 0.6679, 0.8477], ["Ga", 0.9924, 0.3902, 0.8761], ["Ga", 0.2318, 0.989, 0.6405], ["O", 0.9141, 0.9714, 0.7751], ["Ga", 0.6723, 0.008, 0.7346], ["O", 0.8822, 0.8313, 0.9105], ["N", 0.1445, 0.8102, 0.6233], ["Ga", 0.7318, 0.527, 0.8845], ["O", 0.6797, 0.227, 0.8202], ["Ga", 0.6642, 0.5403, 0.9444], ["O", 0.6343, 0.3053, 0.6189], ["Ga", 0.1891, 0.6649, 0.6377], ["N", 0.6828, 0.3694, 0.9567], ["O", 0.9518, 0.3483, 0.6748], ["O", 0.1409, 0.1168, 0.8066], ["N", 0.1913, 0.699, 0.9104], ["N", 0.5297, 0.0262, 0.7208], ["Ga", 0.2862, 0.4954, 0.8469], ["O", 0.8013, 0.6622, 0.6219], ["O", 0.5175, 0.3199, 0.7303], ["O", 0.343, 0.6843, 0.854], ["N", 0.6605, 0.0322, 0.7736], ["O", 0.1798, 0.9779, 0.9191], ["Ga", 0.8583, 0.436, 0.9358], ["O", 0.5205, 0.4962, 0.6191], ["Ga", 0.2849, 0.1052, 0.6918], ["O", 0.9381, 0.8375, 0.723], ["O", 0.9312, 0.2455, 0.8496], ["O", 0.1042, 0.5929, 0.7777], ["Ga", 0.6637, 0.1652, 0.6339], ["O", 0.4174, 0.4543, 0.8609], ["Ga", 0.4314, 0.4381, 0.8988], ["O", 0.1272, 0.0242, 0.6686], ["O", 0.7494, 0.4689, 0.7074], ["O", 0.2886, 0.5725, 0.7262], ["Ga", 0.2826, 0.3978, 0.7281], ["O", 0.8309, 0.6732, 0.9614], ["O", 0.5567, 0.0319, 0.9628], ["Ga", 0.559, 0.181, 0.9472], ["O", 0.3439, 0.1609, 0.6214], ["O", 0.6405, 0.1019, 0.8746], ["Ga", 0.9542, 0.971, 0.6551], ["N", 0.0192, 0.6545, 0.6733], ["O", 0.8751, 0.0497, 0.679], ["Ga", 0.8116, 0.9907, 0.9485], ["Ga", 0.9914, 0.3516, 0.6366], ["O", 0.675, 0.8304, 0.9633], ["O", 0.3644, 0.8519, 0.7736], ["O", 0.3401, 0.2594, 0.9118], ["Ga", 0.1942, 0.7854, 0.6883], ["N", 0.6851, 0.8553, 0.7187], ["N", 0.3245, 0.9674, 0.6734], ["Ga", 0.0085, 0.3813, 0.8188], ["Ga", 0.7322, 0.8293, 0.8272], ["Ga", 0.6148, 0.1777, 0.7853], ["O", 0.5108, 0.6575, 0.6587], ["Si", 0.7248, 0.896, 0.6848], ["Ga", 0.2572, 0.2975, 0.796], ["N", 0.4688, 0.1011, 0.913], ["O", 0.95, 0.2774, 0.7855], ["Si", 0.3268, 0.1214, 0.9253], ["N", 0.5765, 0.7303, 0.8036], ["Ga", 0.562, 0.4225, 0.6943], ["Ga", 0.9698, 0.2232, 0.6985], ["O", 0.076, 0.8326, 0.8686], ["O", 0.7745, 0.8046, 0.6647], ["Ga", 0.8393, 0.0793, 0.7872]]}, "definitions": "The barrier for holes is the channel's valence edge less the insulator's, and that for electrons is the insulator's conduction edge less the channel's. By our own rule, the glass's valence edge passes over one filled level for every 20 anions, which in oxides usually puts it 0.2 to 0.7 eV under the highest, and with nitrogen can put it further. Its conduction edge passes over up to as many empty levels that are spread over fewer than ten atoms.", "notes_on_the_results": {"known_limit": "Against 12 measured cases on GaN and SiC, ten of this method's conduction edges were within about 0.8 eV, as often high as low. MgO's was about 3 eV too low, and that of an oxide of Al and Ti 1.5 eV too high. So a change in the barrier for electrons between insulators was no better than predicting none. "}, "run_times": ["r²SCAN and HSE06 on the channel's crystal (4 atoms): 11 s on 16 vCPUs (Intel Xeon).", "melt, quench and vibrations of the glass with PET-MAD, 6 runs (125 atoms): 1,609 to 3,774 s each on 4 vCPUs (AMD EPYC, Intel Xeon).", "r²SCAN relaxation of the glass in the DFT code, 6 runs (125 atoms): 182 to 498 s each on 16 vCPUs (AMD EPYC, Intel Xeon).", "levels of the glass in the DFT code, once with HSE06 and twice with dielectric-dependent PBE0, 6 runs (125 atoms): 555 to 906 s each on 16 vCPUs (AMD EPYC, Intel Xeon).", "melt and quench of the insulator on the channel with PET-MAD, 10 runs (316 atoms): 1,056 to 1,974 s each on 16 vCPUs (AMD EPYC, Intel Xeon).", "r²SCAN relaxation of the stack in the DFT code, 10 runs (406 atoms): 410 to 877 s each on 16 vCPUs (AMD EPYC, Intel Xeon)."]}